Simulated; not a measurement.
{"formula": "SiTeS", "space_group": "P2_1/c", "property": "electronic permittivity and Born charges", "method": {"name": "HSE06 perturbation theory, with the ions held, on the structure from r²SCAN+rVV10", "program": "dft", "known_error": "In our tests of HSE06 on 19 crystals without moments, the electronic permittivity was typically 2% from the measured one, and at worst 35% too low."}, "notes": ["Those differ slightly, which adds to the error of any difference between the runs, and can by itself fail a check.", "The indices and the reflectance, at normal incidence, hold well below the gap and above the vibrations, and the polarisability is by Clausius and Mossotti's relation. A single permittivity is a mean over directions, and the single index and the reflectance follow from the mean electronic permittivity. The principal indices are listed lowest first, and the birefringence is their spread.", "Tensors have x along a and y in the plane of a and b, and a Born tensor is that of the atom at its site's listed position, with a row for each direction of the field.", "The structure's stability wasn't tested in HSE06.", "The values leave out spin–orbit coupling.", "The remaining notes are on the crystal's structure and ground state.", "The gap in r²SCAN+rVV10 is typically 20 to 30% too narrow, by our tests."], "caution": "The crystal's structure or ground state is in some doubt; see the notes after the results.", "values": {"electronic_permittivity": 5.47, "refractive_index": 2.34, "principal_refractive_indices": [2.143, 2.338, 2.52], "birefringence": 0.377, "reflectance_below_the_gap": 0.161, "electronic_polarisability_Å3_per_formula_unit": 12.5, "electronic_permittivity_tensor": [[4.73, 0, -0.47], [0, 5.46, 0], [-0.47, 0, 6.22]], "born_charges_e": [{"site": "Si", "mean": 2.29, "tensor": [[1.43, 1.14, -0.24], [0.94, 2.63, 0.88], [-0.21, -0.39, 2.8]]}, {"site": "Te", "mean": -0.92, "tensor": [[-0.31, 0.36, 0.48], [0.27, -0.93, -0.36], [0.42, -0.26, -1.53]]}, {"site": "S", "mean": -1.36, "tensor": [[-1.12, 0.53, -0.24], [0.5, -1.7, 0.86], [-0.21, 0.37, -1.27]]}]}, "structure": {"cell": {"a": 7.453, "b": 7.688, "c": 6.668, "beta": 113.81}, "sites": [["Si", "4e", 0.1302, 0.1245, 0.1346], ["Te", "4e", 0.2853, 0.1142, 0.5475], ["S", "4e", 0.1845, 0.6217, 0.5176]], "relaxed_in": "r²SCAN+rVV10", "starting_structure": "a calculated one, made by putting other elements into a structure from the Materials Project or the Crystallography Open Database and relaxing it with the learned potential PET-OMat"}, "ground_state": {"method": "r²SCAN+rVV10", "program": "dft", "energy_above_hull_meV_per_atom": 27, "magnetic_order": "none"}, "notes_on_the_results": {"notes": ["Light that passes straight through the layers has indices of 2.338 and 2.512, which differ by 0.174.", "The remaining notes are on the crystal's structure and ground state.", "The crystal's relaxation moved far from the starting structure."]}, "run_times": {"this_property": ["HSE06 single point (12 atoms, 16 k-points): 15 s on 16 vCPUs (AMD EPYC).", "HSE06 DFPT permittivity and Born charges with their ground state (12 atoms, 16 k-points): 15 min on 16 vCPUs (AMD EPYC).", "HSE06 DFPT permittivity and Born charges with their ground state (12 atoms, 48 k-points): 14 min on 32 vCPUs (AMD EPYC).", "r²SCAN DFPT permittivity and Born charges with their ground state (12 atoms, 16 k-points): 43 s on 16 vCPUs (AMD EPYC).", "r²SCAN DFPT permittivity and Born charges with their ground state (12 atoms, 48 k-points, 48-point k-mesh for the density and further k-points of its own for the field's response): 4 s on one H100 GPU.", "Together these used 12 vCPU-hours and 4 s of an H100."]}}